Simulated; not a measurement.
{"formula": "Rb4Mg3SnCl12", "space_group": "Im-3m", "property": "spin–orbit splittings at the band edges", "method": {"name": "r²SCAN with spin–orbit coupling", "program": "dft", "known_error": "In our tests on 11 semiconductors with no atom heavier than tellurium, r²SCAN's split-off energies were typically 5% under the measured ones (in Carrier and Wei, arXiv:cond-mat/0403409), while its gaps are usually too narrow, and its spin splittings have had only one test against measurement (Sakano et al., arXiv:1205.3005)."}, "notes": ["The bands, and so the gap, were made self-consistent with spin–orbit coupling, with no atom moved.", "The crystal has an inversion, which with time reversal keeps every level twofold, so no band's spins are split.", "The remaining notes are on the crystal's structure and ground state.", "The gap of a halide in r²SCAN+rVV10 is typically 25 to 35% too narrow, by our tests.", "With spin–orbit coupling a gap in r²SCAN+rVV10 is usually too narrow, so it needn't be nearer the real one than the gap without."], "caution": "Some of these results are doubtful; see the notes after them.", "values": {"r²SCAN_gap_without_the_coupling_eV": 4.14, "r²SCAN_gap_with_the_coupling_eV": 3.95, "valence_top_at": "H", "conduction_bottom_at": "P", "valence_spin_splitting_meV": 0, "valence_spin_splitting_coefficient_α_eV_Å": 0, "conduction_spin_splitting_meV": 0, "conduction_spin_splitting_coefficient_α_eV_Å": 0}, "structure": {"cell": {"a": 10.226}, "sites": [["Rb", "8c", 0.25, 0.25, 0.25], ["Mg", "6b", 0, 0.5, 0.5], ["Sn", "2a", 0, 0, 0], ["Cl", "12d", 0.25, 0, 0.5], ["Cl", "12e", 0.2654, 0, 0]], "relaxed_in": "r²SCAN+rVV10", "starting_structure": "a calculated one from the Alexandria database"}, "ground_state": {"method": "r²SCAN+rVV10", "program": "dft", "energy_above_hull_meV_per_atom": 33, "magnetic_order": "none"}, "notes_on_the_results": {"notes": ["Without the coupling, the conduction edge at N has three levels within 468 meV. With it, the second pair of levels there lies 388 meV higher than the first, and the third 659 meV higher. The closest fit to one threefold level has a split-off energy of 399 meV. That doesn't count as a value, since levels so far apart may be unrelated, and fit by chance.", "Without the coupling, the valence edge isn't a threefold level that lies clear of the other bands, so it gets no split-off energy."]}, "run_times": {"this_property": ["r²SCAN single point, 2 runs (20 atoms): 14 s (3×3×3 k-mesh) and 22 s (5×5×5 k-mesh) on 4 vCPUs (Intel Xeon).", "r²SCAN single point with band energies, 3 runs (20 atoms, 3×3×3 k-mesh): from 8 s (bands at 22 k-points) to 9 s (bands at 19 k-points) on 16 vCPUs (Intel Xeon), summing to 26 s.", "r²SCAN+SOC single point with band energies (20 atoms, 3×3×3 k-mesh, with a search for the band edges over many further k-points): 19 s on 16 vCPUs (Intel Xeon).", "Together these used 14 vCPU-minutes."]}}